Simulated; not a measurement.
{"formula": "KAg2MoBr8", "space_group": "P-1", "property": "plasma frequency and Fermi velocity", "method": {"name": "r²SCAN+U+rVV10 (U = 2.7 eV on Mo)", "program": "The DFT code and BoltzTraP2 26.3.1", "known_error": "In our tests on 28 metals, its plasma frequencies missed the measured ones by 13% in the median and were mostly too high, most of all in the magnets Fe and FeSn, at 1.7 and 2.6 times the measured."}, "notes": ["BoltzTraP2 interpolated the bands from 946 irreducible k-points. The sums over the Fermi surface are at 300 K, without spin–orbit coupling. The plasma frequency is Drude's, unscreened. All electrons are taken to have one mean free path λ, which isn't calculated. Correlations that make electrons heavier are left out.", "These figures depend on the U, and this method can leave a real Mott insulator metallic.", "These are the figures of the magnetic order that is given, and can change much with that order.", "The remaining notes are on the crystal's structure and ground state.", "r²SCAN+U+rVV10 can choose the wrong magnetic order, or give one to a crystal that really has none."], "caution": "The crystal's structure or ground state is in some doubt; see the notes after the results.", "values": {"plasma_frequency_eV": 1.12, "rms_fermi_velocity_1e5_m_per_s": 1.77, "resistivity_times_mean_free_path_1e-16_ohm_m2": 74.4, "lowest_plasma_frequency_eV": 0.77, "highest_plasma_frequency_eV": 1.57, "resistivity_times_mean_free_path_along_best_axis_1e-16_ohm_m2": 40.6, "resistivity_times_mean_free_path_along_worst_axis_1e-16_ohm_m2": 129, "spin_polarisation_of_current_percent": 17}, "structure": {"cell": {"a": 6.859, "b": 6.213, "c": 8.192, "alpha": 78.77, "beta": 85.12, "gamma": 83.43}, "sites": [["K", "1a", 0, 0, 0], ["Ag", "2i", 0.4604, 0.4984, 0.7519], ["Mo", "1g", 0, 0.5, 0.5], ["Br", "2i", 0.0512, 0.5795, 0.792], ["Br", "2i", 0.1707, 0.8387, 0.3589], ["Br", "2i", 0.3448, 0.2681, 0.5235], ["Br", "2i", 0.5002, 0.7865, 0.945]], "relaxed_in": "r²SCAN+U+rVV10 (U = 2.7 eV on Mo)", "starting_structure": "a calculated one from the Alexandria database"}, "ground_state": {"method": "r²SCAN+U+rVV10", "program": "dft", "energy_above_hull_meV_per_atom": 68, "magnetic_order": "ferromagnetic", "kind_of_order_is_decided_in_this_method": false}, "notes_on_the_results": {"notes": ["The plasma frequency is 1.57 eV at 14° from [011], 0.82 at 3° from [01−1] and 0.77 at 3° from the normal to the bc plane, with a root mean square of 1.12.", "The resistivity times λ is 40.6 × 10⁻¹⁶ Ω m² at 10° from [011], 125 at 9° from [01−1] and 129 at 7° from the normal to the bc plane, with a harmonic mean of 74.4.", "The mean plasma frequency is 0.85 eV for the majority spin and 0.72 eV for the minority spin, which add in squares. In these sums the two spins have 0.30 and 0.13 states per eV and atom, with root-mean-square velocities of 1.63 and 2.06 × 10⁵ m/s. With one relaxation time, the current's spin polarisation is 17%, in favour of the majority spin.", "The remaining notes are on the crystal's structure and ground state.", "The crystal's relaxation moved far from the starting structure.", "The magnetic order is undecided, since the lowest states are too close to rank with confidence.", "The crystal comes out as a metal with its U, which suits insulators: a U favours moments, and an order of charges or orbitals that would open a gap can be missed."]}, "run_times": {"this_property": ["r²SCAN+U+rVV10 single point with band energies, 6 runs (12 atoms, 320 k-points, spin-polarised): from 54 s (bands at 122 k-points) to 2.0 min (bands at 320 k-points) on 16 vCPUs (Intel Xeon), summing to 9.7 min.", "BoltzTraP2, band interpolation and Boltzmann transport, 3 runs (12 atoms, 8 bands): from 2 s (122 irreducible k-points) to 5 s (946 irreducible k-points) on 4 vCPUs (Intel Xeon), summing to 10 s.", "Together these used 2.6 vCPU-hours."]}}